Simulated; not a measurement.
{"formula": "TlC3H2Se", "space_group": "P-1", "property": "Seebeck coefficient against doping and temperature", "of": {"carriers": "holes"}, "method": {"name": "Boltzmann equation at a constant relaxation time, on r²SCAN's bands with spin–orbit coupling", "program": "The DFT code and BoltzTraP2 26.3.1", "known_error": "In our only tests with gaps over 1 eV in r²SCAN, on three oxides and TiCoSb, whose gaps reach 2.2 eV, it fell short of all 14 measured coefficients, typically by a third. Our checks add no k-points between the lines that a note describes, so a value can occasionally be off by several times what they show, above all where many bands cross near an edge, as in a supercell."}, "notes": ["Each mass is that of one parabolic band with as many holes and the same conductivity or Seebeck coefficient.", "The values without an axis are for grains of all orientations side by side. In so low a symmetry the axes are the conductivity's principal ones, which are found anew at each doping and temperature.", "While one sign of carrier conducts, the coefficient depends on how the relaxation time changes with energy, and not on its length. The second set of values has scattering in proportion to the density of states, which in doped crystals missed measurements by more, nearly always falling short, and sometimes had the wrong sign.", "The highest power factor is sought among the dopings of 10¹⁷ to 10²¹ per cm³ that give the coefficient the carriers' own sign, and leave the Fermi level within 0.5 eV of the gap.", "Doping only moves the Fermi level in the static crystal's bands, which is crude at 10²¹ per cm³. Phonon drag and polarons are left out, and whether the crystal can be so doped or so heated isn't calculated.", "The remaining notes are on the crystal's structure and ground state.", "The gap in r²SCAN is typically 20 to 30% too narrow, by our tests.", "With spin–orbit coupling a gap in r²SCAN is usually too narrow, so it needn't be nearer the real one than the gap without."], "values": {"net_doping_per_cm3": [1e+18, 1e+19, 1e+20, 1e+21], "seebeck_coefficient_microvolt_per_K": {"300 K": [583, 386, 199, 52], "600 K": [669, 471, 275, 95], "900 K": [712, 514, 317, 129]}, "seebeck_coefficient_with_scattering_by_density_of_states_microvolt_per_K": {"300 K": [521, 325, 145, 37], "600 K": [617, 419, 227, 64], "900 K": [664, 468, 273, 91]}, "seebeck_coefficient_by_axis_microvolt_per_K": {"best conducting": {"300 K": [584, 386, 200, 55], "600 K": [671, 472, 277, 96], "900 K": [712, 514, 317, 127]}, "second": {"300 K": [588, 391, 201, 46], "600 K": [665, 466, 270, 88], "900 K": [705, 511, 314, 130]}, "third": {"300 K": [571, 374, 190, 40], "600 K": [661, 463, 269, 96], "900 K": [711, 519, 323, 148]}}, "conductivity_over_relaxation_time_1e18_per_ohm_m_s": {"300 K": [0.031, 0.31, 3.0, 25], "600 K": [0.027, 0.27, 2.7, 22], "900 K": [0.023, 0.23, 2.3, 20]}, "conductivity_over_relaxation_time_by_axis_1e18_per_ohm_m_s": {"best conducting": {"300 K": [0.074, 0.73, 7.2, 61], "600 K": [0.065, 0.65, 6.4, 54], "900 K": [0.056, 0.56, 5.5, 47]}, "second": {"300 K": [0.01, 0.1, 1.1, 8.0], "600 K": [0.0092, 0.092, 0.9, 7.1], "900 K": [0.0078, 0.078, 0.76, 6.3]}, "third": {"300 K": [0.009, 0.089, 0.83, 6.0], "600 K": [0.0072, 0.072, 0.7, 5.4], "900 K": [0.0062, 0.062, 0.6, 5.1]}}, "undoped_seebeck_coefficient_microvolt_per_K": {"900 K": -90}, "undoped_seebeck_coefficient_with_scattering_by_density_of_states_microvolt_per_K": {"900 K": -443}, "undoped_seebeck_coefficient_by_axis_microvolt_per_K": {"best conducting": {"900 K": -647}, "second": {"900 K": 519}, "third": {"900 K": -19}}, "undoped_conductivity_over_relaxation_time_1e18_per_ohm_m_s": {"900 K": 0.0011}, "undoped_conductivity_over_relaxation_time_by_axis_1e18_per_ohm_m_s": {"best conducting": {"900 K": 0.0016}, "second": {"900 K": 0.0015}, "third": {"900 K": 0.00033}}, "undoped_carriers_of_each_sign_per_cm3": {"900 K": 2.2e+16}, "fermi_level_below_the_valence_band_top_eV": {"300 K": [-0.11, -0.05, 0.02, 0.16], "600 K": [-0.28, -0.16, -0.03, 0.15], "900 K": [-0.47, -0.29, -0.11, 0.12]}, "conductivity_mass_in_electron_masses": {"300 K": [0.91, 0.91, 0.93, 1.1], "600 K": [1.0, 1.0, 1.1, 1.3], "900 K": [1.2, 1.2, 1.2, 1.4]}, "seebeck_mass_in_electron_masses": {"300 K": [2.0, 2.0, 2.0, 1.8], "600 K": [1.9, 1.9, 1.9, 1.7], "900 K": [1.8, 1.8, 1.8, 1.7]}, "highest_power_factor_over_relaxation_time_1e10_W_per_m_K2_s": {"300 K": 13, "600 K": 27, "900 K": 36}, "doping_at_that_power_factor_per_cm3": {"300 K": 2e+20, "600 K": 4e+20, "900 K": 5e+20}, "seebeck_coefficient_at_that_power_factor_microvolt_per_K": {"300 K": 140, "600 K": 170, "900 K": 177}, "gap_of_these_bands_eV": 1.45}, "structure": {"cell": {"a": 6.749, "b": 7.004, "c": 9.885, "alpha": 71.04, "beta": 86.13, "gamma": 88.98}, "sites": [["Tl", "2i", 0.0511, 0.1006, 0.1414], ["Tl", "2i", 0.4837, 0.4019, 0.852], ["C", "2i", 0.0201, 0.519, 0.3531], ["C", "2i", 0.1164, 0.3635, 0.5962], ["C", "2i", 0.1361, 0.3817, 0.4516], ["C", "2i", 0.3615, 0.8668, 0.5905], ["C", "2i", 0.3793, 0.8878, 0.4453], ["C", "2i", 0.4819, 0.9782, 0.6476], ["H", "2i", 0.2088, 0.2561, 0.67], ["H", "2i", 0.2518, 0.7623, 0.6594], ["H", "2i", 0.2423, 0.287, 0.4163], ["H", "2i", 0.2845, 0.7975, 0.4054], ["Se", "2i", 0.0479, 0.5431, 0.1538], ["Se", "2i", 0.4515, 0.9539, 0.8468]], "relaxed_in": "r²SCAN", "starting_structure": "a measured one from the Crystallography Open Database"}, "ground_state": {"method": "r²SCAN", "program": "dft", "energy_above_hull_meV_per_atom": 188, "magnetic_order": "none"}, "notes_on_the_results": {"notes": ["The bands have a gap of 1.45 eV, against a gap of 1.75 eV without spin–orbit coupling.", "Within 0.3 eV of their top, the valence bands have maxima at the zone-boundary point k = (0.5, −0.5, 0) (one valley), at a point near k = (0.47, 0.42, 0.27) (2 valleys, 0.07 eV lower) and at a point near k = (0.48, 0.38, 0.62) (2 valleys, 0.30 eV lower). Here k is in the reciprocal axes of the conventional cell. Valleys with a barrier of under 15 meV between them count as one. Where two bands cross, the interpolation can make the crossing look like a valley.", "The sums count the calculated bands' states within 1.2 eV of the band edges, with BoltzTraP2's limit on the Fermi function's argument (fd._FD_XMAX) set to 60. For the second set, our script finds the mean squared velocity at each energy in bins of 0.005 meV, on up to eight randomly shifted k-meshes.", "BoltzTraP2 interpolated the bands from 1,096 k-points that symmetry leaves distinct, and misses further points near the edges by about 1 meV. The crystal's lattice planes lie up to 9.3 Å apart, so each k-point near a band edge was put on a line of 12 across the zone, at right angles to those planes. As a check, the sums were repeated with lines of half as many, and with a Fourier series that is smoother from one line to the next, each time with other random shifts. That changes the given tables of Seebeck coefficients and conductivities by 3% or less, with a coefficient's size taken as at least 86 μV/K and at most 500.", "The undoped values hang on the gap, and the coefficient above all on the assumption that electrons and holes have the same relaxation time. At 900 K they hold only for a perfect crystal, since a real one's defects can outnumber so few carriers. At 300 and 600 K so few carriers cross the gap that they aren't given."]}, "run_times": {"this_property": ["r²SCAN+SOC single point with band energies, 4 runs (28 atoms, 24 k-points): from 82 s (bands at 50 k-points) to 2.9 min (bands at 210 k-points) on 16 vCPUs (Intel Xeon), summing to 9.6 min.", "r²SCAN+SOC single point with band energies, 3 runs (28 atoms, 24 k-points, bands at 204 k-points): 2.5 to 6.8 min each on 16 vCPUs (Intel Xeon), summing to 14 min.", "BoltzTraP2, band interpolation and Boltzmann transport, 3 runs (28 atoms, 12 bands): from 15 s (850 irreducible k-points) to 16 s (1,096 irreducible k-points) on 4 vCPUs (AMD EPYC), summing to 47 s.", "BoltzTraP2, band interpolation and search for valleys (28 atoms, 12 bands, 490 irreducible k-points): 6 s on 4 vCPUs (AMD EPYC).", "Together these used 6.3 vCPU-hours."]}}